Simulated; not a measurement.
{"formula": "Ba2NiGa", "space_group": "R3m", "property": "one free layer's structure and bands, and the energy to peel it off the crystal", "method": {"name": "r²SCAN+rVV10", "program": "dft", "known_error": "In our tests its exfoliation energies lay within the wide scatter of measurements for three crystals and 35% under the one measurement for a fourth, and of gapless layers only graphene has been compared, whose work function it put 0.3 eV too low."}, "notes": ["Those differ slightly, which adds to the error of any difference between the runs, and can by itself fail a check.", "Energies are for each Å² that the layer has in the crystal.", "The layer's values leave out spin–orbit coupling.", "The crystal's spins or orbitals distort it. The bulk structure given here averages that out, but the layer keeps it, and its strain and contacts are counted from the distorted crystal.", "The layer was relaxed with about 14 Å of vacuum between its images, keeping its symmetry, and wasn't tested for distortions or unstable vibrations. Its cell is converged to about 0.3% by its stress, with any steps made between relaxations in fixed cells.", "The space group and the ground state are the bulk crystal's, as are the sizes of the errors in the later notes, though their warnings about the method hold for the layer too."], "caution": "Some of these results are doubtful; see the notes after them.", "structure": {"free_layer": {"layer_group_in_its_standard_setting": "p-6m2", "cell": {"a": 4.399, "b": 4.399, "gamma": 120.0}, "columns": ["element", "x", "y", "height_Å"], "atoms": [["Ba", 0.0, 0.0, -2.056], ["Ba", 0.0, 0.0, 2.056], ["Ni", 0.6667, 0.3333, 0.0], ["Ga", 0.3333, 0.6667, 0.0]], "relaxed_in": "r²SCAN+rVV10"}, "bulk_crystal": {"cell": {"a": 4.327, "c": 25.979}, "sites": [["Ba", "3a", 0, 0, 0], ["Ba", "3a", 0, 0, 0.1677], ["Ni", "3a", 0, 0, 0.4173], ["Ga", "3a", 0, 0, 0.7505]], "relaxed_in": "r²SCAN+rVV10", "starting_structure": "a calculated one from the Alexandria database"}}, "values": {"exfoliation_energy_meV_per_Å2": 35.7, "exfoliation_energy_meV_per_atom": 145, "layer_band_gap_eV": 0.0, "layer_states_at_fermi_level_per_eV_per_atom": 0.93, "layer_work_function_eV": 2.62, "layer_magnetic_order": null, "layer_thickness_between_outermost_nuclei_Å": 4.11, "layer_strain_when_freed_percent": {"least": 0.1, "greatest": 3.3}, "layer_spacing_in_the_crystal_Å": 8.65, "shortest_contact_between_layers_Å": 4.92}, "ground_state": {"method": "r²SCAN+rVV10", "program": "dft", "energy_above_hull_meV_per_atom": 44, "magnetic_order": "antiferromagnetic"}, "notes_on_the_results": {"notes": ["The crystal's moments died in the free layer, and its values are without them. But its runs passed through a lower state on the way, so it may well be magnetic, and no order is given.", "The shortest contact between the crystal's layers is Ba–Ba, which may be partly a chemical bond, unlike those in the van der Waals crystals of our tests.", "The remaining notes are on the crystal's structure and ground state.", "Only some starts reach its moments, and DFT often gives such a metal moments that the real one lacks, so this one's may not be real.", "In its magnetic order, a distortion strains the crystal by up to 2.9% and shifts atoms by up to 0.08 Å, which is averaged out in the structure that is given."]}, "run_times": {"this_property": ["r²SCAN+rVV10 single point, 5 runs (8 atoms, 832 k-points, spin-polarised): 89 s to 1.9 min each on 16 vCPUs (AMD EPYC), summing to 8.2 min.", "r²SCAN+rVV10 single point, 4 runs (8 atoms, 104 k-points, spin-polarised, cell with vacuum): 6.6 to 13 min each on 16 vCPUs (AMD EPYC), summing to 37 min.", "r²SCAN+rVV10 single point (4 atoms, 169 k-points, cell with vacuum): 28 s on 4 vCPUs (AMD EPYC).", "r²SCAN+rVV10 relaxation in a fixed cell, 5 runs (8 atoms, 104 k-points, cell with vacuum): from 88 s (3 steps) to 8.7 min (spin-polarised, 5 steps) on 16 vCPUs (AMD EPYC), summing to 16 min.", "r²SCAN+rVV10 single point with band energies (4 atoms, 169 k-points, bands at 90 k-points, cell with vacuum): 48 s on 4 vCPUs (AMD EPYC).", "Together these used 16 vCPU-hours."]}}